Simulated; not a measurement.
{"material": "amorphous BeO on GaN", "family": "amorphous insulators on GaN and silicon carbide", "design": {"channel": "GaN", "host": "Be", "guest": null, "share": 0.4, "nitrogen": 0}, "what": "one periodic stack of amorphous BeO and GaN(0001), with two interfaces", "formula": "Be80Ga120H18N120O89", "method": "Quenched from the melt with the learned potential PET-MAD, and partly relaxed in r²SCAN with the channel's inner planes held. The barriers use this stack's line-up, HSE06 edges for the channel, and dielectric-dependent PBE0 edges for the vibrating glass. The channel is two mirrored halves, whose backs are capped with hydrogen and face each other across a gap.", "check_against_measurements": {"summary": "Barriers for holes were compared with 18 photoemission values from three groups, mostly of simple oxides on GaN. A change of insulator within one group's values was 0.63 eV off, against 1.03 eV for predicting no change, but among the metal oxides alone it was hardly better than predicting no change. Barriers for electrons failed the same check (1.6 eV off, no better than no change), and oxynitrides, the interface's own dipole and the other properties are unchecked.", "properties": {"barrier for holes": {"bar": "missed, with an error in a change of 0.63 eV, where 0.5 was allowed and predicting no change gives 1.03", "least_change_taken_as_resolved": "0.65 eV"}}, "failed": {"barrier for electrons": "an error in a change of 1.63 eV, against a bar of 0.50 and 1.60 for predicting no change"}}, "known_limit": "Against 12 measured cases on GaN and SiC, ten of this method's conduction edges were within about 0.8 eV, as often high as low. MgO's was about 3 eV too low, and that of an oxide of Al and Ti 1.5 eV too high. So a change in the barrier for electrons between insulators was no better than predicting none.", "caveats": ["By our own rule, a cell is partly crystallised if its cations' strongest Bragg peak is over half a perfect crystal's. Glassy ones have 0.15 to 0.4 of it, and some lie between.", "The hybrid's gaps of these glasses can miss those of real films by about 2 eV either way. Silica's is 9.9 eV against a measured 8.9 (Afanas'ev and Stesmans, 2000), and MgO's barriers on GaN are 2.3 eV for holes and 0.1 for electrons, against a measured 1.2 and 2.8 (Supardan and colleagues, 2019)."], "quench_ps": 14.7, "partly_crystallised": false, "strongest_bragg_peak_of_the_cations": 0.17, "barriers_ev": {"electrons": 2.961, "holes": 2.22}, "r2scan_gap_at_one_k_point_ev": 2.343, "largest_force_left_ev_angstrom": 0.066, "structure_from_learned_potential": {"lattice_angstrom": [[9.567, 5.524, 0.0], [-9.567, 5.524, 0.0], [0.0, 0.0, 44.078]], "sites_fractional": [["Ga", 0.0015, 0.5038, 0.6364], ["Ga", 0.1662, 0.8344, 0.6339], ["Ga", 0.0012, 0.0046, 0.6366], ["Ga", 0.1669, 0.3393, 0.6358], ["Ga", 0.3421, 0.6718, 0.6334], ["Ga", 0.328, 0.1667, 0.6368], ["Ga", 0.4956, 0.4982, 0.6349], ["Ga", 0.6754, 0.8313, 0.6392], ["Ga", 0.4985, 0.0003, 0.6358], ["Ga", 0.6567, 0.3302, 0.6372], ["Ga", 0.8343, 0.665, 0.6381], ["Ga", 0.8245, 0.1559, 0.6371], ["N", 0.1691, 0.6662, 0.6211], ["N", 0.3332, 0.0036, 0.6215], ["N", 0.1659, 0.1717, 0.6216], ["N", 0.3324, 0.5001, 0.6196], ["N", 0.5115, 0.8405, 0.6216], ["N", 0.4948, 0.3313, 0.6212], ["N", 0.6662, 0.6627, 0.6228], ["N", 0.8338, 0.9984, 0.6211], ["N", 0.665, 0.168, 0.6228], ["N", 0.8301, 0.4957, 0.6231], ["N", 0.9982, 0.8349, 0.6224], ["N", 0.9923, 0.3295, 0.6239], ["Ga", 0.167, 0.6661, 0.5771], ["Ga", 0.3339, 0.0012, 0.5774], ["Ga", 0.1667, 0.1673, 0.5776], ["Ga", 0.3333, 0.4995, 0.5765], ["Ga", 0.503, 0.8349, 0.5777], ["Ga", 0.4992, 0.3328, 0.5775], ["Ga", 0.6667, 0.6668, 0.5783], ["Ga", 0.833, 0.9994, 0.5777], ["Ga", 0.6668, 0.1671, 0.5781], ["Ga", 0.8325, 0.4993, 0.5783], ["Ga", 0.999, 0.8337, 0.5779], ["Ga", 0.9986, 0.3323, 0.5784], ["N", 0.0, 0.5, 0.5631], ["N", 0.1667, 0.8333, 0.5631], ["N", 0.0, 0.0, 0.5631], ["N", 0.1667, 0.3333, 0.5631], ["N", 0.3333, 0.6667, 0.5631], ["N", 0.3333, 0.1667, 0.5631], ["N", 0.5, 0.5, 0.5631], ["N", 0.6667, 0.8333, 0.5631], ["N", 0.5, 0.0, 0.5631], ["N", 0.6667, 0.3333, 0.5631], ["N", 0.8333, 0.6667, 0.5631], ["N", 0.8333, 0.1667, 0.5631], ["Ga", 0.0, 0.5, 0.5187], ["Ga", 0.1667, 0.8333, 0.5187], ["Ga", 0.0, 0.0, 0.5187], ["Ga", 0.1667, 0.3333, 0.5187], ["Ga", 0.3333, 0.6667, 0.5187], ["Ga", 0.3333, 0.1667, 0.5187], ["Ga", 0.5, 0.5, 0.5187], ["Ga", 0.6667, 0.8333, 0.5187], ["Ga", 0.5, 0.0, 0.5187], ["Ga", 0.6667, 0.3333, 0.5187], ["Ga", 0.8333, 0.6667, 0.5187], ["Ga", 0.8333, 0.1667, 0.5187], ["N", 0.1667, 0.6667, 0.5042], ["N", 0.3333, 1.0, 0.5042], ["N", 0.1667, 0.1667, 0.5042], ["N", 0.3333, 0.5, 0.5042], ["N", 0.5, 0.8333, 0.5042], ["N", 0.5, 0.3333, 0.5042], ["N", 0.6667, 0.6667, 0.5042], ["N", 0.8333, 1.0, 0.5042], ["N", 0.6667, 0.1667, 0.5042], ["N", 0.8333, 0.5, 0.5042], ["N", 0.0, 0.8333, 0.5042], ["N", 1.0, 0.3333, 0.5042], ["Ga", 0.1667, 0.6667, 0.4598], ["Ga", 0.3333, 1.0, 0.4598], ["Ga", 0.1667, 0.1667, 0.4598], ["Ga", 0.3333, 0.5, 0.4598], ["Ga", 0.5, 0.8333, 0.4598], ["Ga", 0.5, 0.3333, 0.4598], ["Ga", 0.6667, 0.6667, 0.4598], ["Ga", 0.8333, 1.0, 0.4598], ["Ga", 0.6667, 0.1667, 0.4598], ["Ga", 0.8333, 0.5, 0.4598], ["Ga", 0.0, 0.8333, 0.4598], ["Ga", 1.0, 0.3333, 0.4598], ["N", 0.0, 0.5, 0.4453], ["N", 0.1667, 0.8333, 0.4453], ["N", 0.0, 0.0, 0.4453], ["N", 0.1667, 0.3333, 0.4453], ["N", 0.3333, 0.6667, 0.4453], ["N", 0.3333, 0.1667, 0.4453], ["N", 0.5, 0.5, 0.4453], ["N", 0.6667, 0.8333, 0.4453], ["N", 0.5, 0.0, 0.4453], ["N", 0.6667, 0.3333, 0.4453], ["N", 0.8333, 0.6667, 0.4453], ["N", 0.8333, 0.1667, 0.4453], ["Ga", 0.0, 0.5, 0.4009], ["Ga", 0.1667, 0.8333, 0.4009], ["Ga", 0.0, 0.0, 0.4009], ["Ga", 0.1667, 0.3333, 0.4009], ["Ga", 0.3333, 0.6667, 0.4009], ["Ga", 0.3333, 0.1667, 0.4009], ["Ga", 0.5, 0.5, 0.4009], ["Ga", 0.6667, 0.8333, 0.4009], ["Ga", 0.5, 0.0, 0.4009], ["Ga", 0.6667, 0.3333, 0.4009], ["Ga", 0.8333, 0.6667, 0.4009], ["Ga", 0.8333, 0.1667, 0.4009], ["N", 0.1667, 0.6667, 0.3863], ["N", 0.3333, 1.0, 0.3863], ["N", 0.1667, 0.1667, 0.3863], ["N", 0.3333, 0.5, 0.3863], ["N", 0.5, 0.8333, 0.3863], ["N", 0.5, 0.3333, 0.3863], ["N", 0.6667, 0.6667, 0.3863], ["N", 0.8333, 1.0, 0.3863], ["N", 0.6667, 0.1667, 0.3863], ["N", 0.8333, 0.5, 0.3863], ["N", 0.0, 0.8333, 0.3863], ["N", 1.0, 0.3333, 0.3863], ["H", 0.3333, 1.0, 0.3632], ["H", 0.1667, 0.1667, 0.3632], ["H", 0.3333, 0.5, 0.3632], ["H", 0.5, 0.8333, 0.3632], ["H", 0.6667, 0.6667, 0.3632], ["H", 0.6667, 0.1667, 0.3632], ["H", 0.8333, 0.5, 0.3632], ["H", 0.0, 0.8333, 0.3632], ["H", 1.0, 0.3333, 0.3632], ["Ga", 0.0044, 0.5004, 0.0057], ["Ga", 0.1766, 0.8349, 0.0007], ["Ga", 0.0047, 0.9946, 0.9993], ["Ga", 0.167, 0.3334, 0.9979], ["Ga", 0.3341, 0.6598, 0.0012], ["Ga", 0.3391, 0.1654, 0.9988], ["Ga", 0.4914, 0.4904, 0.9974], ["Ga", 0.6663, 0.8261, 0.9996], ["Ga", 0.5122, 0.9988, 0.0016], ["Ga", 0.6724, 0.3295, 0.0017], ["Ga", 0.8323, 0.6655, 0.0004], ["Ga", 0.8413, 0.1665, 0.9992], ["N", 0.173, 0.6692, 0.0162], ["N", 0.3439, 0.0029, 0.0148], ["N", 0.17, 0.1659, 0.0126], ["N", 0.3321, 0.493, 0.0153], ["N", 0.5004, 0.8263, 0.0151], ["N", 0.5047, 0.332, 0.0133], ["N", 0.6607, 0.6573, 0.0141], ["N", 0.8356, 0.9953, 0.0131], ["N", 0.6759, 0.1667, 0.0161], ["N", 0.834, 0.5009, 0.0155], ["N", 0.0049, 0.8292, 0.0146], ["N", 0.003, 0.3303, 0.0157], ["Ga", 0.1686, 0.6682, 0.0598], ["Ga", 0.335, 0.001, 0.0588], ["Ga", 0.1673, 0.1671, 0.0579], ["Ga", 0.3332, 0.4986, 0.0589], ["Ga", 0.5, 0.8321, 0.0591], ["Ga", 0.5004, 0.3337, 0.0582], ["Ga", 0.6649, 0.6648, 0.0584], ["Ga", 0.8335, 0.9994, 0.0581], ["Ga", 0.6682, 0.1668, 0.0595], ["Ga", 0.8326, 0.5005, 0.0596], ["Ga", 0.0007, 0.8328, 0.0588], ["Ga", 0.0005, 0.3316, 0.0594], ["N", 0.0, 0.5, 0.0734], ["N", 0.1667, 0.8333, 0.0734], ["N", 0.0, 0.0, 0.0734], ["N", 0.1667, 0.3333, 0.0734], ["N", 0.3333, 0.6667, 0.0734], ["N", 0.3333, 0.1667, 0.0734], ["N", 0.5, 0.5, 0.0734], ["N", 0.6667, 0.8333, 0.0734], ["N", 0.5, 0.0, 0.0734], ["N", 0.6667, 0.3333, 0.0734], ["N", 0.8333, 0.6667, 0.0734], ["N", 0.8333, 0.1667, 0.0734], ["Ga", 0.0, 0.5, 0.1178], ["Ga", 0.1667, 0.8333, 0.1178], ["Ga", 0.0, 0.0, 0.1178], ["Ga", 0.1667, 0.3333, 0.1178], ["Ga", 0.3333, 0.6667, 0.1178], ["Ga", 0.3333, 0.1667, 0.1178], ["Ga", 0.5, 0.5, 0.1178], ["Ga", 0.6667, 0.8333, 0.1178], ["Ga", 0.5, 0.0, 0.1178], ["Ga", 0.6667, 0.3333, 0.1178], ["Ga", 0.8333, 0.6667, 0.1178], ["Ga", 0.8333, 0.1667, 0.1178], ["N", 0.1667, 0.6667, 0.1324], ["N", 0.3333, 1.0, 0.1324], ["N", 0.1667, 0.1667, 0.1324], ["N", 0.3333, 0.5, 0.1324], ["N", 0.5, 0.8333, 0.1324], ["N", 0.5, 0.3333, 0.1324], ["N", 0.6667, 0.6667, 0.1324], ["N", 0.8333, 1.0, 0.1324], ["N", 0.6667, 0.1667, 0.1324], ["N", 0.8333, 0.5, 0.1324], ["N", 0.0, 0.8333, 0.1324], ["N", 1.0, 0.3333, 0.1324], ["Ga", 0.1667, 0.6667, 0.1768], ["Ga", 0.3333, 1.0, 0.1768], ["Ga", 0.1667, 0.1667, 0.1768], ["Ga", 0.3333, 0.5, 0.1768], ["Ga", 0.5, 0.8333, 0.1768], ["Ga", 0.5, 0.3333, 0.1768], ["Ga", 0.6667, 0.6667, 0.1768], ["Ga", 0.8333, 1.0, 0.1768], ["Ga", 0.6667, 0.1667, 0.1768], ["Ga", 0.8333, 0.5, 0.1768], ["Ga", 0.0, 0.8333, 0.1768], ["Ga", 1.0, 0.3333, 0.1768], ["N", 0.0, 0.5, 0.1913], ["N", 0.1667, 0.8333, 0.1913], ["N", 0.0, 0.0, 0.1913], ["N", 0.1667, 0.3333, 0.1913], ["N", 0.3333, 0.6667, 0.1913], ["N", 0.3333, 0.1667, 0.1913], ["N", 0.5, 0.5, 0.1913], ["N", 0.6667, 0.8333, 0.1913], ["N", 0.5, 0.0, 0.1913], ["N", 0.6667, 0.3333, 0.1913], ["N", 0.8333, 0.6667, 0.1913], ["N", 0.8333, 0.1667, 0.1913], ["Ga", 0.0, 0.5, 0.2357], ["Ga", 0.1667, 0.8333, 0.2357], ["Ga", 0.0, 0.0, 0.2357], ["Ga", 0.1667, 0.3333, 0.2357], ["Ga", 0.3333, 0.6667, 0.2357], ["Ga", 0.3333, 0.1667, 0.2357], ["Ga", 0.5, 0.5, 0.2357], ["Ga", 0.6667, 0.8333, 0.2357], ["Ga", 0.5, 0.0, 0.2357], ["Ga", 0.6667, 0.3333, 0.2357], ["Ga", 0.8333, 0.6667, 0.2357], ["Ga", 0.8333, 0.1667, 0.2357], ["N", 0.1667, 0.6667, 0.2502], ["N", 0.3333, 1.0, 0.2502], ["N", 0.1667, 0.1667, 0.2502], ["N", 0.3333, 0.5, 0.2502], ["N", 0.5, 0.8333, 0.2502], ["N", 0.5, 0.3333, 0.2502], ["N", 0.6667, 0.6667, 0.2502], ["N", 0.8333, 1.0, 0.2502], ["N", 0.6667, 0.1667, 0.2502], ["N", 0.8333, 0.5, 0.2502], ["N", 0.0, 0.8333, 0.2502], ["N", 1.0, 0.3333, 0.2502], ["H", 0.3333, 1.0, 0.2734], ["H", 0.1667, 0.1667, 0.2734], ["H", 0.3333, 0.5, 0.2734], ["H", 0.5, 0.8333, 0.2734], ["H", 0.6667, 0.6667, 0.2734], ["H", 0.6667, 0.1667, 0.2734], ["H", 0.8333, 0.5, 0.2734], ["H", 0.0, 0.8333, 0.2734], ["H", 1.0, 0.3333, 0.2734], ["Be", 0.7426, 0.6974, 0.7484], ["Be", 0.1965, 0.8059, 0.9259], ["Be", 0.5877, 0.8576, 0.7533], ["O", 0.0619, 0.6682, 0.8236], ["O", 0.4951, 0.366, 0.8081], ["Be", 0.1659, 0.5276, 0.8961], ["Be", 0.5977, 0.9995, 0.6995], ["Be", 0.8582, 0.9946, 0.6895], ["O", 0.1327, 0.9346, 0.8182], ["O", 0.0056, 0.39, 0.8332], ["O", 0.3037, 0.6196, 0.9603], ["O", 0.1361, 0.0068, 0.8819], ["O", 0.9688, 0.3, 0.7137], ["Be", 0.7901, 0.7357, 0.6976], ["Be", 0.9953, 0.2271, 0.8851], ["Be", 0.6769, 0.2922, 0.7047], ["Be", 0.7537, 0.7822, 0.8927], ["Be", 0.0427, 0.8928, 0.7897], ["Be", 0.0712, 0.5446, 0.8451], ["Be", 0.3866, 0.5647, 0.7546], ["Be", 0.6467, 0.4553, 0.7962], ["O", 0.8822, 0.8132, 0.7298], ["O", 0.0641, 0.349, 0.7743], ["Be", 0.7707, 0.3271, 0.7979], ["O", 0.764, 0.3073, 0.8655], ["O", 0.2891, 0.7534, 0.7117], ["Be", 0.6966, 0.0381, 0.8016], ["O", 0.0089, 0.0101, 0.7752], ["O", 0.5606, 0.0193, 0.8681], ["O", 0.0105, 0.3698, 0.9004], ["Be", 0.1635, 0.1372, 0.6938], ["O", 0.6583, 0.6191, 0.718], ["O", 0.7091, 0.5345, 0.7651], ["Be", 0.4138, 0.31, 0.9369], ["Be", 0.6927, 0.3882, 0.8501], ["O", 0.5903, 0.0069, 0.9637], ["Be", 0.2919, 0.0161, 0.7541], ["O", 0.3977, 0.6694, 0.6719], ["O", 0.6825, 0.9117, 0.8187], ["Be", 0.6746, 0.3176, 0.9253], ["Be", 0.4553, 0.3131, 0.6891], ["O", 0.035, 0.772, 0.9182], ["O", 0.9717, 0.5625, 0.8723], ["O", 0.4853, 0.3705, 0.7249], ["Be", 0.3532, 0.5863, 0.8671], ["Be", 0.4294, 0.9552, 0.7915], ["Be", 0.1221, 0.0666, 0.7481], ["O", 0.3227, 0.2744, 0.904], ["O", 0.7141, 0.8159, 0.7648], ["Be", 0.8144, 0.9888, 0.8487], ["O", 0.8849, 0.8719, 0.9124], ["Be", 0.2842, 0.0018, 0.8803], ["O", 0.1504, 0.6401, 0.9175], ["O", 0.1867, 0.8282, 0.6745], ["O", 0.5889, 0.433, 0.8648], ["Be", 0.6504, 0.4804, 0.7311], ["O", 0.3088, 0.1816, 0.679], ["Be", 0.058, 0.4109, 0.6908], ["Be", 0.1597, 0.156, 0.8934], ["Be", 0.3292, 0.8768, 0.6884], ["O", 0.4609, 0.0863, 0.8119], ["Be", 0.0391, 0.9365, 0.8464], ["O", 0.1816, 0.4028, 0.6763], ["O", 0.8424, 0.4629, 0.9175], ["O", 0.5591, 0.8664, 0.7191], ["Be", 0.3096, 0.4861, 0.9437], ["O", 0.5933, 0.2993, 0.6777], ["Be", 0.6465, 0.1429, 0.7542], ["Be", 0.3161, 0.0148, 0.9449], ["O", 0.0204, 0.5265, 0.6799], ["Be", 0.2887, 0.379, 0.8864], ["O", 0.8651, 0.1867, 0.9563], ["Be", 0.5768, 0.8782, 0.9445], ["Be", 0.5021, 0.0031, 0.9048], ["Be", 0.9035, 0.5715, 0.7006], ["O", 0.3344, 0.4158, 0.7665], ["Be", 0.5679, 0.8745, 0.8794], ["Be", 0.8591, 0.2624, 0.8444], ["O", 0.3348, 0.9634, 0.9129], ["O", 0.2982, 0.5065, 0.9043], ["O", 0.6596, 0.6401, 0.9088], ["O", 0.9422, 0.7835, 0.8614], ["O", 0.0057, 0.962, 0.9585], ["Be", 0.6871, 0.6897, 0.9429], ["Be", 0.3335, 0.7675, 0.8489], ["O", 0.8449, 0.1393, 0.8666], ["O", 0.655, 0.1647, 0.9149], ["Be", 0.2003, 0.8384, 0.8257], ["O", 0.9925, 0.7547, 0.7748], ["Be", 0.0059, 0.8587, 0.8927], ["Be", 0.1307, 0.6942, 0.6959], ["O", 0.3472, 0.1673, 0.7673], ["O", 0.0107, 0.5163, 0.9643], ["O", 0.024, 0.1503, 0.9151], ["Be", 0.1944, 0.3366, 0.7818], ["O", 0.719, 0.3161, 0.9611], ["O", 0.7782, 0.0857, 0.6777], ["Be", 0.6082, 0.7729, 0.842], ["O", 0.4674, 0.709, 0.7745], ["Be", 0.2477, 0.7629, 0.7448], ["Be", 0.6208, 0.4955, 0.898], ["Be", 0.0689, 0.4878, 0.7661], ["Be", 0.3785, 0.3116, 0.7525], ["O", 0.0298, 0.6773, 0.722], ["O", 0.8125, 0.6816, 0.9589], ["O", 0.7718, 0.4398, 0.7196], ["O", 0.1616, 0.2423, 0.8099], ["O", 0.4542, 0.4608, 0.6764], ["O", 0.7472, 0.4313, 0.8179], ["O", 0.1505, 0.1899, 0.7272], ["Be", 0.6199, 0.7543, 0.795], ["O", 0.8493, 0.651, 0.6791], ["Be", 0.9742, 0.3129, 0.8031], ["O", 0.4311, 0.4481, 0.9564], ["Be", 0.9709, 0.6717, 0.851], ["Be", 0.043, 0.0882, 0.8079], ["O", 0.6857, 0.2838, 0.7683], ["O", 0.3601, 0.4521, 0.8513], ["Be", 0.4256, 0.7297, 0.7058], ["O", 0.142, 0.2596, 0.8697], ["Be", 0.0157, 0.264, 0.9376], ["O", 0.3609, 0.1627, 0.9567], ["Be", 0.4339, 0.2058, 0.7988], ["Be", 0.1577, 0.587, 0.9495], ["Be", 0.4492, 0.0495, 0.8479], ["O", 0.3374, 0.9102, 0.7612], ["Be", 0.7021, 0.1512, 0.8801], ["Be", 0.8928, 0.4105, 0.8888], ["O", 0.4765, 0.9792, 0.6777], ["O", 0.0186, 0.0555, 0.6774], ["O", 0.6411, 0.7911, 0.9577], ["Be", 0.459, 0.2791, 0.8856], ["O", 0.56, 0.3541, 0.9172], ["O", 0.5958, 0.6468, 0.8219], ["Be", 0.8633, 0.9293, 0.7493], ["Be", 0.0164, 0.2004, 0.7271], ["Be", 0.8224, 0.1628, 0.7101], ["Be", 0.7076, 0.1501, 0.9478], ["O", 0.2879, 0.8863, 0.8567], ["Be", 0.7932, 0.4403, 0.7557], ["Be", 0.5069, 0.4813, 0.8339], ["O", 0.4635, 0.7444, 0.8584], ["Be", 0.3375, 0.5154, 0.6847], ["O", 0.8715, 0.0533, 0.7272], ["O", 0.1553, 0.3525, 0.9561], ["O", 0.4139, 0.1451, 0.8683], ["O", 0.761, 0.8395, 0.677], ["Be", 0.8682, 0.4354, 0.95], ["O", 0.6045, 0.0038, 0.7726], ["O", 0.2284, 0.8663, 0.9603], ["O", 0.9314, 0.4849, 0.7757], ["O", 0.3976, 0.5758, 0.7198], ["Be", 0.0164, 0.7969, 0.7385], ["Be", 0.3344, 0.7085, 0.7867], ["Be", 0.9595, 0.0098, 0.9305], ["O", 0.9548, 0.009, 0.8353], ["Be", 0.9951, 0.6175, 0.9075], ["Be", 0.5041, 0.5239, 0.7098], ["O", 0.2085, 0.6272, 0.7648], ["O", 0.5334, 0.8816, 0.9129], ["O", 0.8071, 0.2039, 0.8088], ["O", 0.1548, 0.956, 0.7368], ["Be", 0.9897, 0.6341, 0.7912], ["O", 0.2175, 0.6004, 0.8609], ["Be", 0.9393, 0.8082, 0.9414], ["O", 0.3381, 0.8055, 0.8117], ["O", 0.6724, 0.1541, 0.7187], ["O", 0.7096, 0.8588, 0.8705], ["Be", 0.2175, 0.3193, 0.8398]]}, "structure_after_r2scan": {"lattice_angstrom": [[9.567, 5.524, 0.0], [-9.567, 5.524, 0.0], [0.0, 0.0, 44.078]], "sites_fractional": [["Ga", 0.0013, 0.5057, 0.6364], ["Ga", 0.1658, 0.8351, 0.6338], ["Ga", 0.0018, 0.006, 0.6368], ["Ga", 0.1669, 0.3407, 0.6358], ["Ga", 0.3416, 0.6735, 0.6331], ["Ga", 0.3278, 0.1677, 0.6369], ["Ga", 0.4957, 0.4998, 0.6347], ["Ga", 0.6755, 0.8327, 0.6389], ["Ga", 0.4979, 0.0011, 0.6357], ["Ga", 0.6562, 0.3316, 0.6376], ["Ga", 0.8334, 0.6658, 0.6383], ["Ga", 0.8245, 0.1571, 0.6368], ["N", 0.1687, 0.6675, 0.6209], ["N", 0.333, 0.0046, 0.6215], ["N", 0.1661, 0.1729, 0.6216], ["N", 0.3326, 0.5017, 0.6196], ["N", 0.5119, 0.8419, 0.6215], ["N", 0.4946, 0.3324, 0.6213], ["N", 0.6663, 0.664, 0.6227], ["N", 0.8346, 0.9998, 0.6211], ["N", 0.6646, 0.1693, 0.6229], ["N", 0.8298, 0.497, 0.6232], ["N", 0.9976, 0.8355, 0.6226], ["N", 0.9925, 0.3311, 0.6238], ["Ga", 0.1669, 0.6663, 0.577], ["Ga", 0.3339, 0.0015, 0.5774], ["Ga", 0.1667, 0.1675, 0.5777], ["Ga", 0.3333, 0.4996, 0.5765], ["Ga", 0.5032, 0.8353, 0.5776], ["Ga", 0.4991, 0.3329, 0.5775], ["Ga", 0.6668, 0.6669, 0.5782], ["Ga", 0.8333, 0.9995, 0.5777], ["Ga", 0.6667, 0.1674, 0.5782], ["Ga", 0.8324, 0.4995, 0.5784], ["Ga", 0.9988, 0.8338, 0.578], ["Ga", 0.9986, 0.3326, 0.5784], ["N", 0.0, 0.5, 0.5631], ["N", 0.1667, 0.8333, 0.5631], ["N", 0.0, 0.0, 0.5631], ["N", 0.1667, 0.3333, 0.5631], ["N", 0.3333, 0.6667, 0.5631], ["N", 0.3333, 0.1667, 0.5631], ["N", 0.5, 0.5, 0.5631], ["N", 0.6667, 0.8333, 0.5631], ["N", 0.5, 0.0, 0.5631], ["N", 0.6667, 0.3333, 0.5631], ["N", 0.8333, 0.6667, 0.5631], ["N", 0.8333, 0.1667, 0.5631], ["Ga", 0.0, 0.5, 0.5187], ["Ga", 0.1667, 0.8333, 0.5187], ["Ga", 0.0, 0.0, 0.5187], ["Ga", 0.1667, 0.3333, 0.5187], ["Ga", 0.3333, 0.6667, 0.5187], ["Ga", 0.3333, 0.1667, 0.5187], ["Ga", 0.5, 0.5, 0.5187], ["Ga", 0.6667, 0.8333, 0.5187], ["Ga", 0.5, 0.0, 0.5187], ["Ga", 0.6667, 0.3333, 0.5187], ["Ga", 0.8333, 0.6667, 0.5187], ["Ga", 0.8333, 0.1667, 0.5187], ["N", 0.1667, 0.6667, 0.5042], ["N", 0.3333, 1.0, 0.5042], ["N", 0.1667, 0.1667, 0.5042], ["N", 0.3333, 0.5, 0.5042], ["N", 0.5, 0.8333, 0.5042], ["N", 0.5, 0.3333, 0.5042], ["N", 0.6667, 0.6667, 0.5042], ["N", 0.8333, 1.0, 0.5042], ["N", 0.6667, 0.1667, 0.5042], ["N", 0.8333, 0.5, 0.5042], ["N", 0.0, 0.8333, 0.5042], ["N", 1.0, 0.3333, 0.5042], ["Ga", 0.1667, 0.6667, 0.4598], ["Ga", 0.3333, 1.0, 0.4598], ["Ga", 0.1667, 0.1667, 0.4598], ["Ga", 0.3333, 0.5, 0.4598], ["Ga", 0.5, 0.8333, 0.4598], ["Ga", 0.5, 0.3333, 0.4598], ["Ga", 0.6667, 0.6667, 0.4598], ["Ga", 0.8333, 1.0, 0.4598], ["Ga", 0.6667, 0.1667, 0.4598], ["Ga", 0.8333, 0.5, 0.4598], ["Ga", 0.0, 0.8333, 0.4598], ["Ga", 1.0, 0.3333, 0.4598], ["N", 0.0, 0.5, 0.4453], ["N", 0.1667, 0.8333, 0.4453], ["N", 0.0, 0.0, 0.4453], ["N", 0.1667, 0.3333, 0.4453], ["N", 0.3333, 0.6667, 0.4453], ["N", 0.3333, 0.1667, 0.4453], ["N", 0.5, 0.5, 0.4453], ["N", 0.6667, 0.8333, 0.4453], ["N", 0.5, 0.0, 0.4453], ["N", 0.6667, 0.3333, 0.4453], ["N", 0.8333, 0.6667, 0.4453], ["N", 0.8333, 0.1667, 0.4453], ["Ga", 0.0, 0.5, 0.4009], ["Ga", 0.1667, 0.8333, 0.4009], ["Ga", 0.0, 0.0, 0.4009], ["Ga", 0.1667, 0.3333, 0.4009], ["Ga", 0.3333, 0.6667, 0.4009], ["Ga", 0.3333, 0.1667, 0.4009], ["Ga", 0.5, 0.5, 0.4009], ["Ga", 0.6667, 0.8333, 0.4009], ["Ga", 0.5, 0.0, 0.4009], ["Ga", 0.6667, 0.3333, 0.4009], ["Ga", 0.8333, 0.6667, 0.4009], ["Ga", 0.8333, 0.1667, 0.4009], ["N", 0.1667, 0.6667, 0.3863], ["N", 0.3333, 1.0, 0.3863], ["N", 0.1667, 0.1667, 0.3863], ["N", 0.3333, 0.5, 0.3863], ["N", 0.5, 0.8333, 0.3863], ["N", 0.5, 0.3333, 0.3863], ["N", 0.6667, 0.6667, 0.3863], ["N", 0.8333, 1.0, 0.3863], ["N", 0.6667, 0.1667, 0.3863], ["N", 0.8333, 0.5, 0.3863], ["N", 0.0, 0.8333, 0.3863], ["N", 1.0, 0.3333, 0.3863], ["H", 0.3333, 1.0, 0.3632], ["H", 0.1667, 0.1667, 0.3632], ["H", 0.3333, 0.5, 0.3632], ["H", 0.5, 0.8333, 0.3632], ["H", 0.6667, 0.6667, 0.3632], ["H", 0.6667, 0.1667, 0.3632], ["H", 0.8333, 0.5, 0.3632], ["H", 0.0, 0.8333, 0.3632], ["H", 1.0, 0.3333, 0.3632], ["Ga", 0.0019, 0.5015, 0.0052], ["Ga", 0.174, 0.8365, 0.0006], ["Ga", 0.0019, 0.996, 0.9994], ["Ga", 0.1651, 0.3347, 0.9987], ["Ga", 0.331, 0.6608, 0.001], ["Ga", 0.3365, 0.1671, 0.9989], ["Ga", 0.4887, 0.4916, 0.9974], ["Ga", 0.6631, 0.8273, 0.9997], ["Ga", 0.5091, 0.0, 0.0018], ["Ga", 0.6701, 0.3307, 0.0018], ["Ga", 0.8294, 0.6675, 0.0001], ["Ga", 0.8381, 0.1671, 0.9999], ["N", 0.1703, 0.6703, 0.016], ["N", 0.3415, 0.0042, 0.0147], ["N", 0.1678, 0.1667, 0.0129], ["N", 0.3305, 0.495, 0.0153], ["N", 0.4978, 0.8275, 0.015], ["N", 0.5027, 0.3335, 0.0133], ["N", 0.6584, 0.6587, 0.014], ["N", 0.8331, 0.996, 0.0133], ["N", 0.6733, 0.1678, 0.0162], ["N", 0.832, 0.5025, 0.0152], ["N", 0.0024, 0.8306, 0.0143], ["N", 0.0008, 0.332, 0.0158], ["Ga", 0.1683, 0.6684, 0.0597], ["Ga", 0.3348, 0.0011, 0.0588], ["Ga", 0.1669, 0.1671, 0.058], ["Ga", 0.3331, 0.4991, 0.0589], ["Ga", 0.4996, 0.8322, 0.059], ["Ga", 0.5001, 0.3339, 0.0582], ["Ga", 0.6646, 0.6649, 0.0583], ["Ga", 0.8331, 0.9994, 0.0582], ["Ga", 0.6679, 0.1669, 0.0596], ["Ga", 0.8324, 0.5008, 0.0594], ["Ga", 0.0004, 0.8328, 0.0587], ["Ga", 0.0003, 0.3321, 0.0595], ["N", 0.0, 0.5, 0.0734], ["N", 0.1667, 0.8333, 0.0734], ["N", 0.0, 0.0, 0.0734], ["N", 0.1667, 0.3333, 0.0734], ["N", 0.3333, 0.6667, 0.0734], ["N", 0.3333, 0.1667, 0.0734], ["N", 0.5, 0.5, 0.0734], ["N", 0.6667, 0.8333, 0.0734], ["N", 0.5, 0.0, 0.0734], ["N", 0.6667, 0.3333, 0.0734], ["N", 0.8333, 0.6667, 0.0734], ["N", 0.8333, 0.1667, 0.0734], ["Ga", 0.0, 0.5, 0.1178], ["Ga", 0.1667, 0.8333, 0.1178], ["Ga", 0.0, 0.0, 0.1178], ["Ga", 0.1667, 0.3333, 0.1178], ["Ga", 0.3333, 0.6667, 0.1178], ["Ga", 0.3333, 0.1667, 0.1178], ["Ga", 0.5, 0.5, 0.1178], ["Ga", 0.6667, 0.8333, 0.1178], ["Ga", 0.5, 0.0, 0.1178], ["Ga", 0.6667, 0.3333, 0.1178], ["Ga", 0.8333, 0.6667, 0.1178], ["Ga", 0.8333, 0.1667, 0.1178], ["N", 0.1667, 0.6667, 0.1324], ["N", 0.3333, 1.0, 0.1324], ["N", 0.1667, 0.1667, 0.1324], ["N", 0.3333, 0.5, 0.1324], ["N", 0.5, 0.8333, 0.1324], ["N", 0.5, 0.3333, 0.1324], ["N", 0.6667, 0.6667, 0.1324], ["N", 0.8333, 1.0, 0.1324], ["N", 0.6667, 0.1667, 0.1324], ["N", 0.8333, 0.5, 0.1324], ["N", 0.0, 0.8333, 0.1324], ["N", 1.0, 0.3333, 0.1324], ["Ga", 0.1667, 0.6667, 0.1768], ["Ga", 0.3333, 1.0, 0.1768], ["Ga", 0.1667, 0.1667, 0.1768], ["Ga", 0.3333, 0.5, 0.1768], ["Ga", 0.5, 0.8333, 0.1768], ["Ga", 0.5, 0.3333, 0.1768], ["Ga", 0.6667, 0.6667, 0.1768], ["Ga", 0.8333, 1.0, 0.1768], ["Ga", 0.6667, 0.1667, 0.1768], ["Ga", 0.8333, 0.5, 0.1768], ["Ga", 0.0, 0.8333, 0.1768], ["Ga", 1.0, 0.3333, 0.1768], ["N", 0.0, 0.5, 0.1913], ["N", 0.1667, 0.8333, 0.1913], ["N", 0.0, 0.0, 0.1913], ["N", 0.1667, 0.3333, 0.1913], ["N", 0.3333, 0.6667, 0.1913], ["N", 0.3333, 0.1667, 0.1913], ["N", 0.5, 0.5, 0.1913], ["N", 0.6667, 0.8333, 0.1913], ["N", 0.5, 0.0, 0.1913], ["N", 0.6667, 0.3333, 0.1913], ["N", 0.8333, 0.6667, 0.1913], ["N", 0.8333, 0.1667, 0.1913], ["Ga", 0.0, 0.5, 0.2357], ["Ga", 0.1667, 0.8333, 0.2357], ["Ga", 0.0, 0.0, 0.2357], ["Ga", 0.1667, 0.3333, 0.2357], ["Ga", 0.3333, 0.6667, 0.2357], ["Ga", 0.3333, 0.1667, 0.2357], ["Ga", 0.5, 0.5, 0.2357], ["Ga", 0.6667, 0.8333, 0.2357], ["Ga", 0.5, 0.0, 0.2357], ["Ga", 0.6667, 0.3333, 0.2357], ["Ga", 0.8333, 0.6667, 0.2357], ["Ga", 0.8333, 0.1667, 0.2357], ["N", 0.1667, 0.6667, 0.2502], ["N", 0.3333, 1.0, 0.2502], ["N", 0.1667, 0.1667, 0.2502], ["N", 0.3333, 0.5, 0.2502], ["N", 0.5, 0.8333, 0.2502], ["N", 0.5, 0.3333, 0.2502], ["N", 0.6667, 0.6667, 0.2502], ["N", 0.8333, 1.0, 0.2502], ["N", 0.6667, 0.1667, 0.2502], ["N", 0.8333, 0.5, 0.2502], ["N", 0.0, 0.8333, 0.2502], ["N", 1.0, 0.3333, 0.2502], ["H", 0.3333, 1.0, 0.2734], ["H", 0.1667, 0.1667, 0.2734], ["H", 0.3333, 0.5, 0.2734], ["H", 0.5, 0.8333, 0.2734], ["H", 0.6667, 0.6667, 0.2734], ["H", 0.6667, 0.1667, 0.2734], ["H", 0.8333, 0.5, 0.2734], ["H", 0.0, 0.8333, 0.2734], ["H", 1.0, 0.3333, 0.2734], ["Be", 0.7378, 0.7025, 0.7486], ["Be", 0.1892, 0.8124, 0.9254], ["Be", 0.5842, 0.8588, 0.7531], ["O", 0.0573, 0.68, 0.8234], ["O", 0.4717, 0.372, 0.8076], ["Be", 0.1552, 0.5326, 0.8953], ["Be", 0.5973, 0.002, 0.699], ["Be", 0.8582, 0.9963, 0.6893], ["O", 0.1322, 0.9475, 0.8181], ["O", 0.9851, 0.4004, 0.831], ["O", 0.2969, 0.6219, 0.9601], ["O", 0.131, 0.0159, 0.8818], ["O", 0.9691, 0.3035, 0.7126], ["Be", 0.784, 0.7361, 0.6978], ["Be", 0.9882, 0.2391, 0.8848], ["Be", 0.6756, 0.2966, 0.7056], ["Be", 0.745, 0.7889, 0.8931], ["Be", 0.0381, 0.9021, 0.7901], ["Be", 0.0601, 0.551, 0.8445], ["Be", 0.3808, 0.5699, 0.7544], ["Be", 0.6268, 0.4548, 0.797], ["O", 0.8768, 0.8159, 0.7296], ["O", 0.0464, 0.3577, 0.7737], ["Be", 0.6593, 0.2518, 0.8026], ["O", 0.7534, 0.3127, 0.8662], ["O", 0.2864, 0.7582, 0.7122], ["Be", 0.69, 0.0379, 0.8016], ["O", 0.0071, 0.0187, 0.7751], ["O", 0.5553, 0.0263, 0.868], ["O", 0.004, 0.3829, 0.8973], ["Be", 0.1637, 0.1348, 0.6946], ["O", 0.6529, 0.6198, 0.7189], ["O", 0.6996, 0.5347, 0.7668], ["Be", 0.4082, 0.3147, 0.937], ["Be", 0.6756, 0.386, 0.8509], ["O", 0.5816, 0.01, 0.9633], ["Be", 0.2858, 0.0223, 0.7524], ["O", 0.3945, 0.6738, 0.6719], ["O", 0.6726, 0.9099, 0.818], ["Be", 0.668, 0.3208, 0.9253], ["Be", 0.4533, 0.3171, 0.6892], ["O", 0.0284, 0.7801, 0.9176], ["O", 0.9615, 0.5727, 0.8719], ["O", 0.4732, 0.372, 0.7254], ["Be", 0.3433, 0.5933, 0.8668], ["Be", 0.4342, 0.9686, 0.7902], ["Be", 0.1355, 0.0824, 0.7507], ["O", 0.3162, 0.2822, 0.9038], ["O", 0.7114, 0.821, 0.7649], ["Be", 0.8117, 0.9986, 0.8498], ["O", 0.8779, 0.8787, 0.9121], ["Be", 0.2792, 0.0111, 0.8802], ["O", 0.1439, 0.6481, 0.917], ["O", 0.1846, 0.8299, 0.6743], ["O", 0.5777, 0.4379, 0.8654], ["Be", 0.6409, 0.48, 0.7331], ["O", 0.3086, 0.1839, 0.6791], ["Be", 0.0588, 0.4158, 0.6901], ["Be", 0.1527, 0.164, 0.8933], ["Be", 0.327, 0.8795, 0.6884], ["O", 0.4782, 0.1147, 0.8104], ["Be", 0.0359, 0.9486, 0.8461], ["O", 0.1822, 0.4069, 0.6759], ["O", 0.8354, 0.4697, 0.9175], ["O", 0.5575, 0.8695, 0.7189], ["Be", 0.3032, 0.489, 0.9438], ["O", 0.5933, 0.3045, 0.6783], ["Be", 0.6409, 0.1407, 0.7527], ["Be", 0.3109, 0.0191, 0.9449], ["O", 0.0204, 0.5302, 0.6797], ["Be", 0.2804, 0.3863, 0.8863], ["O", 0.8592, 0.1854, 0.957], ["Be", 0.5674, 0.88, 0.9446], ["Be", 0.4969, 0.0091, 0.9053], ["Be", 0.894, 0.5734, 0.7022], ["O", 0.3129, 0.4203, 0.7657], ["Be", 0.5605, 0.8801, 0.8794], ["Be", 0.8476, 0.2682, 0.8427], ["O", 0.3289, 0.9706, 0.9125], ["O", 0.2883, 0.5125, 0.9041], ["O", 0.653, 0.6457, 0.9088], ["O", 0.9378, 0.7956, 0.8608], ["O", 0.9998, 0.9674, 0.9583], ["Be", 0.6798, 0.6927, 0.9431], ["Be", 0.3287, 0.7765, 0.8482], ["O", 0.8384, 0.1471, 0.8663], ["O", 0.6491, 0.168, 0.9152], ["Be", 0.1944, 0.8488, 0.8256], ["O", 0.9931, 0.7661, 0.7745], ["Be", 0.9993, 0.8672, 0.8923], ["Be", 0.125, 0.6965, 0.696], ["O", 0.3169, 0.1667, 0.7673], ["O", 0.0066, 0.5194, 0.9638], ["O", 0.0164, 0.1569, 0.9152], ["Be", 0.1751, 0.3475, 0.7828], ["O", 0.7159, 0.3191, 0.961], ["O", 0.7789, 0.0871, 0.6773], ["Be", 0.6012, 0.7775, 0.8422], ["O", 0.4621, 0.7134, 0.7741], ["Be", 0.2525, 0.7763, 0.7452], ["Be", 0.6136, 0.5002, 0.8984], ["Be", 0.0669, 0.5014, 0.7644], ["Be", 0.341, 0.3096, 0.7486], ["O", 0.0234, 0.6808, 0.7218], ["O", 0.8076, 0.6871, 0.9587], ["O", 0.7652, 0.4415, 0.7218], ["O", 0.1536, 0.252, 0.8097], ["O", 0.4535, 0.4654, 0.6762], ["O", 0.706, 0.4016, 0.8173], ["O", 0.1593, 0.2031, 0.7277], ["Be", 0.6185, 0.7624, 0.7957], ["O", 0.8399, 0.6479, 0.6794], ["Be", 0.9341, 0.3545, 0.7979], ["O", 0.4269, 0.4527, 0.9563], ["Be", 0.9654, 0.6832, 0.8508], ["Be", 0.0331, 0.1007, 0.8076], ["O", 0.6637, 0.2741, 0.7673], ["O", 0.349, 0.4605, 0.8511], ["Be", 0.4229, 0.7334, 0.7058], ["O", 0.1336, 0.2665, 0.8698], ["Be", 0.0102, 0.2563, 0.9408], ["O", 0.3556, 0.1666, 0.9567], ["Be", 0.4094, 0.2158, 0.7983], ["Be", 0.1537, 0.5961, 0.9489], ["Be", 0.447, 0.0587, 0.8482], ["O", 0.3402, 0.9264, 0.7603], ["Be", 0.6975, 0.1581, 0.8802], ["Be", 0.8844, 0.4188, 0.8877], ["O", 0.4748, 0.9812, 0.6776], ["O", 0.0192, 0.0565, 0.6779], ["O", 0.6334, 0.7938, 0.9578], ["Be", 0.452, 0.287, 0.8853], ["O", 0.5537, 0.358, 0.9175], ["O", 0.5893, 0.6511, 0.8223], ["Be", 0.8642, 0.9356, 0.7491], ["Be", 0.0193, 0.2075, 0.7268], ["Be", 0.8239, 0.1662, 0.7093], ["Be", 0.7021, 0.1532, 0.9482], ["O", 0.286, 0.8978, 0.8559], ["Be", 0.7798, 0.4342, 0.7592], ["Be", 0.4922, 0.488, 0.8336], ["O", 0.456, 0.7505, 0.8584], ["Be", 0.3366, 0.5201, 0.6842], ["O", 0.8746, 0.0595, 0.7269], ["O", 0.1511, 0.352, 0.957], ["O", 0.4092, 0.1535, 0.8678], ["O", 0.7588, 0.8412, 0.677], ["Be", 0.8632, 0.4418, 0.9496], ["O", 0.5987, 0.004, 0.7721], ["O", 0.2221, 0.8696, 0.96], ["O", 0.928, 0.4915, 0.7766], ["O", 0.3948, 0.5803, 0.7196], ["Be", 0.0132, 0.8041, 0.7378], ["Be", 0.3333, 0.7172, 0.7874], ["Be", 0.9519, 0.0152, 0.9304], ["O", 0.9485, 0.0174, 0.8349], ["Be", 0.9869, 0.6244, 0.9072], ["Be", 0.4995, 0.526, 0.7101], ["O", 0.2047, 0.6422, 0.766], ["O", 0.5244, 0.8845, 0.9128], ["O", 0.7747, 0.1995, 0.8098], ["O", 0.1499, 0.9639, 0.735], ["Be", 0.989, 0.6442, 0.7906], ["O", 0.2086, 0.6081, 0.8598], ["Be", 0.9329, 0.814, 0.9412], ["O", 0.3416, 0.8221, 0.811], ["O", 0.6742, 0.1571, 0.718], ["O", 0.7028, 0.8662, 0.8706], ["Be", 0.2059, 0.3273, 0.8396]]}, "definitions": "The barrier for holes is the channel's valence edge less the insulator's, and that for electrons is the insulator's conduction edge less the channel's. By our own rule, the glass's valence edge passes over one filled level for every 20 anions, which in oxides usually puts it 0.2 to 0.7 eV under the highest, and with nitrogen can put it further. Its conduction edge passes over up to as many empty levels that are spread over fewer than ten atoms.", "run_times": ["r²SCAN and HSE06 on the channel's crystal (4 atoms): 11 s on 16 vCPUs (Intel Xeon).", "melt, quench and vibrations of the glass with PET-MAD, 6 runs (152 atoms): 3,662 to 5,825 s each on 4 vCPUs (AMD EPYC).", "r²SCAN relaxation of the glass in the DFT code, 6 runs (152 atoms): 61 to 230 s each on 16 vCPUs (AMD EPYC, Intel Xeon).", "levels of the glass in the DFT code, once with HSE06 and twice with dielectric-dependent PBE0, 6 runs (152 atoms): 126 to 235 s each on 16 vCPUs (AMD EPYC, Intel Xeon).", "melt and quench of the insulator on the channel with PET-MAD, 10 runs (337 atoms): 764 to 3,295 s each on 16 vCPUs (AMD EPYC, Intel Xeon).", "r²SCAN relaxation of the stack in the DFT code, 10 runs (427 atoms): 246 to 513 s each on 16 vCPUs (AMD EPYC, Intel Xeon)."]}